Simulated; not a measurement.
{"material": "amorphous Al₅₈Y₄₂ oxide", "family": "amorphous high-κ oxides", "design": {"base": "Al", "second": "Y", "second_percent": 42, "third": null, "third_percent": 0, "fourth": null, "fourth_percent": 0, "nitrogen": 0}, "nominal_atomic_percent": {"Al": 23.2, "O": 60.0, "Y": 16.8}, "method": "One cell of this glass, which learned potentials quenched from the melt and DFT then relaxed. One cell's values scatter about the glass's. Springs kept the hot anions from pairing. So fast a quench leaves more disorder than a real glass has, and the composition may really crystallise or unmix. VASP then calculated the cells in r²SCAN+rVV10 at one k-point, without spin. A cell counts as relaxed if no force is over 0.15 eV/Å. A learned potential proposes how the ions follow a strain or a field, and directions in which it slides are pinned. That can leave one cell's modulus a fifth too high. The moduli are Voigt's averages, an upper bound. Neighbours are counted within 1.32 times the cation's usual distance to its three nearest anions, and their means are over the cations. The mean bond length averages each kind of bond's median. The formation energy is from the elements' crystals and molecules, whose runs had their own cutoff and k-meshes, with no correction. The electrons' responses are plain r²SCAN's. The spectrum is of independent electrons on a finer mesh, with the empty bands raised by HSE06's shift. Tauc's line is fitted where α is 30,000 to 200,000 per cm, and no gap is given where it ends well below the cells' lowest transitions. The index is at 633 nm, from ε∞ in a finite field, with that spectrum's dispersion.", "check_against_measurements": {"summary": "Against measurements on dense films and bulk glasses of oxides and oxynitrides, this method's mean error, and its root-mean-square error in a change, were: density 1% low and 5% (45 cases); Young's modulus 18% low and 21% (29 cases); index 1% high and 3% (34 cases); dielectric constant κ 3% low and 37% (76 cases); Tauc gap 13% low and 23% (31 cases, and 1 with no value). Over amorphous materials of all sorts, they were 1% high and 2% for 50 bond lengths, and 1% high and 13% for 53 coordination numbers. No formation energy or thermal conductivity was compared.", "properties": {"density": {"bar": "met", "least_change_taken_as_resolved": "12%"}, "Young's modulus": {"bar": "missed, with an error in a change of 21% (23% among films), against a bar of 11% and 64% for predicting no change", "least_change_taken_as_resolved": "26%"}, "refractive index": {"bar": "missed, with an error in a change of 4.1% among films, against a bar of 3.5% and 19% for predicting no change", "least_change_taken_as_resolved": "7%"}, "dielectric constant κ": {"bar": "missed, with an error in a change of 37% (45% among films), against a bar of 15% and 90% for predicting no change", "least_change_taken_as_resolved": "57%"}, "Tauc gap": {"bar": "missed, with an error in a change of 23%, against a bar of 9% and 39% for predicting no change", "least_change_taken_as_resolved": "26%"}, "mean bond length": {"bar": "missed, with an error in a change of 2.7% among films, against a bar of 2% and 22% for predicting no change", "least_change_taken_as_resolved": "4%"}, "mean coordination number": {"bar": "missed, with an error in a change of 13% (15% among films), against a bar of 10% and 69% for predicting no change", "least_change_taken_as_resolved": "17%"}}}, "atoms_in_the_cell": {"Al": 24, "O": 60, "Y": 16}, "density_g_per_cm3": 4.026, "youngs_modulus_gpa": 122.834, "mean_coordination": 5.275, "mean_bond_length_angstrom": 2.047, "formation_energy_ev_per_atom": -3.487, "static_dielectric_constant": 13.949, "refractive_index": 1.798, "tauc_gap_ev": 5.43, "bulk_modulus_gpa": 93.443, "shear_modulus_gpa": 47.948, "electronic_dielectric_constant": 3.167, "hse06_gap_between_levels_at_gamma_ev": 5.204, "failures": [], "structure_from_the_learned_potential": {"cubic_cell_side_angstrom": 10.776, "positions_angstrom": {"Al": [[3.55, 7.845, 6.302], [9.844, 9.305, 10.465], [5.748, 5.674, 5.966], [1.088, 9.068, 5.218], [8.111, 8.581, 1.613], [6.513, 8.526, 5.498], [5.623, 2.745, 4.704], [5.885, 4.603, 8.984], [3.275, 3.383, 3.501], [9.027, 1.668, 4.227], [5.463, 8.611, 2.451], [3.116, 5.441, 9.499], [6.445, 0.237, 4.622], [3.868, 10.55, 0.573], [8.279, 4.716, 0.726], [10.497, 6.659, 1.166], [9.502, 9.598, 3.893], [9.216, 7.189, 5.978], [8.916, 0.666, 1.506], [6.516, 10.327, 10.398], [4.059, 8.013, 9.333], [2.042, 8.331, 0.521], [0.724, 3.164, 4.682], [0.393, 2.066, 7.683]], "O": [[7.057, 10.242, 6.042], [2.372, 7.895, 4.993], [1.705, 4.607, 4.406], [10.567, 6.069, 10.313], [6.505, 4.219, 5.194], [8.789, 8.058, 4.3], [2.839, 8.131, 7.887], [9.287, 5.636, 1.895], [9.793, 2.998, 5.031], [6.951, 4.334, 1.93], [5.297, 3.741, 10.585], [1.303, 7.116, 1.728], [3.059, 1.34, 0.895], [3.32, 9.538, 10.004], [1.843, 10.293, 6.189], [5.929, 9.486, 3.914], [9.085, 5.628, 5.183], [4.828, 6.251, 9.579], [9.249, 3.409, 0.098], [3.795, 4.75, 2.543], [1.666, 5.359, 8.326], [6.523, 5.654, 7.551], [5.699, 8.857, 9.18], [2.506, 4.222, 10.604], [4.736, 2.307, 3.174], [7.05, 3.287, 8.416], [2.543, 9.671, 1.593], [8.412, 10.067, 2.551], [5.434, 9.892, 1.22], [9.402, 8.638, 8.878], [7.507, 1.105, 0.578], [9.752, 8.226, 1.172], [10.616, 8.333, 6.294], [7.848, 9.203, 0.007], [9.852, 1.556, 2.674], [7.286, 5.595, 10.3], [4.105, 4.192, 8.307], [9.331, 0.148, 5.054], [3.93, 3.324, 5.225], [0.808, 8.922, 10.092], [6.264, 6.891, 4.821], [7.78, 8.02, 6.728], [9.399, 6.219, 7.637], [1.371, 2.617, 6.302], [5.268, 1.162, 5.57], [4.241, 7.417, 2.198], [10.511, 0.485, 7.934], [7.44, 0.118, 8.746], [1.874, 2.131, 3.665], [9.928, 3.209, 8.112], [2.736, 7.066, 10.265], [0.476, 9.681, 3.672], [5.15, 0.77, 10.174], [4.955, 8.846, 6.37], [3.538, 0.89, 7.806], [6.842, 7.483, 2.054], [4.045, 6.147, 6.059], [10.178, 0.154, 0.408], [7.232, 1.716, 4.012], [1.448, 2.095, 9.086]], "Y": [[5.509, 10.633, 7.688], [0.416, 7.197, 8.532], [2.709, 4.536, 6.599], [3.563, 2.413, 9.686], [1.852, 10.315, 8.453], [5.84, 2.338, 1.325], [8.949, 10.001, 7.14], [8.477, 4.358, 6.858], [3.074, 1.18, 5.673], [2.618, 6.468, 3.286], [7.776, 5.85, 3.562], [1.216, 0.551, 2.043], [8.411, 2.009, 9.379], [7.533, 7.337, 8.87], [5.266, 5.701, 1.069], [0.444, 4.032, 9.934]]}}, "structure_relaxed_by_dft": {"cubic_cell_side_angstrom": 10.771, "positions_angstrom": {"Al": [[3.548, 7.828, 6.305], [9.841, 9.302, 10.463], [5.739, 5.662, 5.96], [1.088, 9.066, 5.228], [8.111, 8.587, 1.614], [6.515, 8.518, 5.492], [5.622, 2.746, 4.703], [5.896, 4.602, 8.981], [3.267, 3.389, 3.51], [9.015, 1.683, 4.221], [5.458, 8.606, 2.448], [3.118, 5.443, 9.483], [6.439, 0.237, 4.616], [3.868, 10.549, 0.573], [8.276, 4.706, 0.725], [10.492, 6.649, 1.164], [9.488, 9.609, 3.904], [9.212, 7.194, 5.974], [8.92, 0.681, 1.498], [6.516, 10.326, 10.394], [4.06, 8.012, 9.331], [2.051, 8.322, 0.529], [0.721, 3.15, 4.67], [0.38, 2.068, 7.666]], "O": [[7.049, 10.235, 6.036], [2.37, 7.891, 4.995], [1.722, 4.584, 4.382], [10.557, 6.065, 10.303], [6.506, 4.218, 5.184], [8.764, 8.076, 4.317], [2.84, 8.114, 7.89], [9.282, 5.624, 1.892], [9.786, 3.003, 5.038], [6.942, 4.33, 1.92], [5.294, 3.735, 10.572], [1.303, 7.108, 1.729], [3.03, 1.334, 0.88], [3.316, 9.536, 9.999], [1.837, 10.291, 6.204], [5.926, 9.478, 3.91], [9.097, 5.637, 5.17], [4.836, 6.246, 9.561], [9.247, 3.391, 0.103], [3.805, 4.747, 2.544], [1.665, 5.364, 8.32], [6.525, 5.648, 7.539], [5.702, 8.852, 9.195], [2.501, 4.225, 10.591], [4.727, 2.306, 3.178], [7.045, 3.274, 8.399], [2.559, 9.661, 1.603], [8.424, 10.075, 2.544], [5.434, 9.884, 1.215], [9.4, 8.634, 8.877], [7.503, 1.111, 0.577], [9.743, 8.213, 1.164], [10.615, 8.33, 6.296], [7.862, 9.226, 0.012], [9.853, 1.569, 2.674], [7.286, 5.564, 10.274], [4.1, 4.197, 8.299], [9.316, 0.168, 5.058], [3.934, 3.326, 5.231], [0.812, 8.91, 10.095], [6.26, 6.884, 4.819], [7.771, 8.013, 6.731], [9.399, 6.22, 7.625], [1.365, 2.611, 6.292], [5.27, 1.164, 5.573], [4.235, 7.414, 2.195], [10.487, 0.492, 7.943], [7.431, 0.118, 8.741], [1.877, 2.113, 3.669], [9.918, 3.213, 8.102], [2.759, 7.059, 10.278], [0.466, 9.679, 3.684], [5.142, 0.769, 10.18], [4.953, 8.83, 6.366], [3.539, 0.896, 7.802], [6.843, 7.487, 2.048], [4.035, 6.131, 6.054], [10.182, 0.157, 0.406], [7.221, 1.723, 4.007], [1.449, 2.099, 9.057]], "Y": [[5.499, 10.619, 7.685], [0.416, 7.201, 8.522], [2.695, 4.522, 6.601], [3.562, 2.412, 9.679], [1.842, 10.335, 8.465], [5.836, 2.342, 1.335], [8.935, 9.992, 7.15], [8.475, 4.364, 6.843], [3.072, 1.177, 5.668], [2.62, 6.462, 3.29], [7.772, 5.84, 3.56], [1.219, 0.542, 2.056], [8.419, 2.003, 9.366], [7.535, 7.322, 8.865], [5.246, 5.693, 1.062], [0.442, 4.031, 9.916]]}}, "run_times": ["melt and quench on the learned potential PET-MAD-S 1.6 (with VASP's single points, to correct its pressure), 6 runs (100 atoms): 6,249 to 8,430 s each on 4 vCPUs (AMD EPYC).", "r²SCAN+rVV10 relaxation in VASP, 6 runs (100 atoms): 242 to 537 s each on 16 vCPUs (AMD EPYC, Intel Xeon).", "r²SCAN response to a field in VASP, 4 runs (100 atoms): 1,150 to 1,822 s each on 16 vCPUs (AMD EPYC, Intel Xeon).", "r²SCAN+rVV10 force constants in VASP, 4 runs (100 atoms): 455 to 550 s each on 16 vCPUs (AMD EPYC, Intel Xeon).", "r²SCAN+rVV10 elastic constants in VASP, 6 runs (100 atoms): 801 to 1,036 s each on 16 vCPUs (AMD EPYC, Intel Xeon).", "HSE06 levels in VASP, 4 runs (100 atoms): 173 to 288 s each on 16 vCPUs (AMD EPYC, Intel Xeon).", "r²SCAN optical spectrum in VASP, 4 runs (100 atoms): 655 to 1,086 s each on 16 vCPUs (AMD EPYC)."]}